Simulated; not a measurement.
{"formula": "Ca2CoRh2Ir2B4", "space_group": "Fmmm", "property": "orbital make-up of the electronic states", "method": {"name": "r²SCAN, with Löwdin's projections of the states", "program": "our DFT code", "known_error": "In our tests on 61 crystals, our DFT code and VASP agreed within 0.05 eV on a centre and 1 point on a share nine times in ten, but another choice of orbitals often changes a share by 10 to 60% of itself, and typically moves a centre by 0.1 eV, or by 0.3 for an early metal's d and 0.7 for a metal's p."}, "notes": ["Our DFT code projects the states on free atoms' orbitals, made orthogonal by Löwdin's method, and our own script averages over energy, so counts and shares are approximate.", "A shell's centre is the mean energy of the middle 80% of its filled states, over all its element's atoms, and its marks are the means around their 10% and 90% points. Its count includes its share of the bonds, so a formally empty shell has one too.", "Energies are from the Fermi level, and states are counted down to −12 eV, or −17 for B 2p. A shell may have gaps between its marks, so its centre is a mean and needn't be a level. Weight in a distant band can pull a mark far out, and the centre too.", "Densities of states are of both spins, and are converged to about 5%, except beside narrow peaks and in dips. Those at the Fermi level are averaged over about 0.1 eV, so beside a steep edge they take in its tail.", "The rest of the states lies in shells that aren't named, such as most elements' outer s, or in no orbital, as between the atoms. Most metals' empty p shells aren't projected on, so their neighbours' counts and shares take in part of that weight.", "The empty d shell of Ca is projected on for the shares, and not for the counts.", "The d shell of Ca is wide enough to take in part of the neighbours' states, so its weight at the Fermi level can be too high.", "These states are calculated without spin–orbit coupling, which would split Ir 5d.", "The remaining notes are on the crystal's structure and ground state.", "r²SCAN puts the magnetic metals Cr, Fe and Co too low in energy beside many of their compounds, so one that has been made can seem unstable, most of all where that element is among its competing phases."], "structure": {"cell": {"a": 5.455, "b": 9.386, "c": 11.213}, "sites": [["Ca", "8i", 0, 0, 0.3618], ["Co", "4a", 0, 0, 0], ["Rh", "8e", 0.25, 0.25, 0], ["Ir", "8f", 0.25, 0.25, 0.25], ["B", "16m", 0, 0.15, 0.1307]], "relaxed_in": "r²SCAN", "starting_structure": "a calculated one from the Open Quantum Materials Database"}, "values": {"filled_shells": {"Co 3d": {"electrons_per_atom": 7.9, "centre_eV": -1.5, "lower_mark_eV": -3.8, "upper_mark_eV": -0.5}, "Rh 4d": {"electrons_per_atom": 8.3, "centre_eV": -2.7, "lower_mark_eV": -5.6, "upper_mark_eV": -0.8}, "Ir 5d": {"electrons_per_atom": 7.9, "centre_eV": -3.65, "lower_mark_eV": -6.7, "upper_mark_eV": -1.2}, "B 2p": {"electrons_per_atom": 2.6, "centre_eV": -3.82, "lower_mark_eV": -6.4, "upper_mark_eV": -0.9}}, "states_at_the_fermi_level_per_eV_per_atom": 0.34, "mean_states_per_eV_per_atom_in_ranges_from_the_fermi_level": {"−1.5 to 0 eV": 0.87, "−0.3 to 0 eV": 0.49, "0 to 0.3 eV": 0.19, "0 to 1.5 eV": 0.19}, "shares_at_the_fermi_level_percent": {"B 2p": 24, "Co 3d": 22, "Rh 4d": 21, "Ir 5d": 14, "Ca 3d": 7, "the rest": 12}, "states_at_the_fermi_level_per_eV_per_atom_of_its_element": {"Ca 3d": 0.14, "Co 3d": 0.81, "Rh 4d": 0.4, "Ir 5d": 0.27, "B 2p": 0.22}}, "ground_state": {"method": "r²SCAN", "program": "our DFT code", "energy_above_hull_meV_per_atom": 45, "magnetic_order": "none"}, "notes_on_the_results": {"notes": ["Within 1.5 eV of the Fermi level the density of states, per eV and atom and averaged over about 0.1 eV, is highest (1.24) at −1.00 eV. It stays above half of that from −1.83 to −0.48 eV, which reaches beyond those 1.5 eV. Within 1.5 eV of the Fermi level it is lowest (0.086) at +0.50 eV."]}, "run_times": {"this_property": ["Our DFT code, r²SCAN single point with density of states, 2 runs (11 atoms, 8×8×8 k-mesh, 15×15×15 k-mesh for the density of states): 33 to 35 s each on 16 vCPUs (AMD EPYC).", "Of these, the runs added for the analysis of the shells (methods run: r²SCAN) used 9.3 vCPU-minutes.", "Of these, the runs added for the analysis of the Fermi level (methods run: r²SCAN) used 8.8 vCPU-minutes.", "A calculation may also rest on runs that weren't added for it."]}}